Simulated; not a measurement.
{"formula": "TiH2Cl3", "space_group": "P6_3/mmc", "property": "band gap", "method": {"name": "HSE06, without phonons or spin–orbit coupling", "program": "dft", "known_error": "In our tests on 44 magnetic insulators of 3d metals, HSE06 missed the measured gap, mostly an edge of absorption, by 0.7 eV on average, and was usually too wide."}, "notes": ["Whether the gap is direct is judged in the zone of the magnetic cell, which is twice as large as the crystal's primitive cell and folds its bands.", "Excitations within a partly filled d shell can absorb light far below this gap.", "The remaining notes are on the crystal's structure and ground state.", "r²SCAN+U+rVV10 can choose the wrong magnetic order, or give one to a crystal that really has none.", "A U can give moments to a compound with one d electron that really has none, as it does the metal SrVO₃, and VO₂, whose ions really pair."], "structure": {"cell": {"a": 6.969, "c": 5.879}, "sites": [["Ti", "2a", 0, 0, 0], ["H", "4f", "1/3", "2/3", 0.1867], ["Cl", "6h", 0.8403, 0.6806, 0.25]], "relaxed_in": "r²SCAN+U+rVV10 (U = 1.4 eV on Ti)", "starting_structure": "a calculated one from the Alexandria database"}, "values": {"band_gap_eV": 2.53, "gap_type": "direct", "least_direct_gap_eV": 2.53, "sizes_of_the_largest_moments_within_atomic_spheres_μB": {"Ti": 0.72}}, "ground_state": {"method": "r²SCAN+U+rVV10", "program": "dft", "energy_above_hull_meV_per_atom": 28, "band_gap_eV": 1.62, "magnetic_order": "antiferromagnetic"}, "run_times": {"this_property": ["HSE06 single point with band energies (24 atoms, 18 k-points, bands at 7 k-points, spin-polarised): 34 s on 16 vCPUs (AMD EPYC)."]}}